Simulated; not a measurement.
{"formula": "Pt4Ag", "space_group": "I4/mmm", "property": "Bader charges", "method": {"name": "r²SCAN, with Bader's analysis of the density", "program": "our DFT code", "known_error": "In our tests on over 100 crystals, our DFT code's and VASP's mean charges of an element differed by 0.01 e in the median, and by about 0.3 e at most, in perchlorates, where our DFT code's match a calculation with all the electrons."}, "notes": ["Sites are numbered by element in the order of the structure's list, and are given only where an element's atoms differ by 0.05 e or more.", "A Bader charge is not an oxidation state: in a salt it's usually smaller, and in an alloy it also counts how the atoms share the space.", "Our own script averages the atoms' charges, and gives any maximum of the density on a bond between two like atoms of a non-metal or metalloid to those atoms.", "Electrons between the atoms, as in an electride, count as an atom's unless the density has a maximum there.", "The values leave out spin–orbit coupling."], "caution": "The crystal's structure or ground state is in some doubt; see the notes after the results.", "structure": {"cell": {"a": 2.774, "c": 20.331}, "sites": [["Pt", "4e", 0, 0, 0.2014], ["Pt", "4e", 0, 0, 0.3958], ["Ag", "2a", 0, 0, 0]], "relaxed_in": "r²SCAN", "starting_structure": "a calculated one from the Alexandria database"}, "values": {"mean_charges_e": {"Pt": -0.06, "Ag": 0.24}, "charges_of_unlike_sites_e": {"Pt1": 0.02, "Pt2": -0.14}, "mean_basin_volumes_Å3": {"Pt": 15.9, "Ag": 14.7}}, "ground_state": {"method": "r²SCAN", "program": "our DFT code", "energy_above_hull_meV_per_atom": 39, "magnetic_order": "ferromagnetic", "kind_of_order_is_decided_in_this_method": false}, "notes_on_the_results": {"notes": ["The remaining notes are on the crystal's structure and ground state.", "Another structure of this formula, one from the Materials Project in space group R-3m, lies 15 meV per atom below the crystal.", "The magnetic order is undecided, since the lowest states are too close to rank with confidence. DFT often gives a metal weak moments that the real one lacks, so this one's may not be real.", "The moments vanish in a run with spin–orbit coupling, so the magnetic order that is given may exist only without it."]}, "run_times": {"this_property": ["Our DFT code, r²SCAN single point with Bader charges (5 atoms, 1,600 k-points, spin-polarised): 1.7 min on 4 vCPUs (Intel Xeon)."]}}